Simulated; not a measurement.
{"formula": "Hf3Zr3FeSn2", "space_group": "P-62m", "property": "relaxed structure and formation energy", "method": {"name": "r²SCAN", "program": "dft", "known_error": "On magnetic metals in our tests, it missed measured formation enthalpies by 0.08 eV per atom and volumes by 2% on average. Its competing phases and elements may have used any of our builds. Put on one zero, their energies agreed within 0.13 meV per atom in nine of ten, but about one magnetic run in fifty ended in another state."}, "notes": ["A learned potential took the relaxation's first steps, and DFT finished it. No distortion of lower symmetry was looked for, except any that an order of spins or orbitals brings, so the crystal may be unstable against one.", "The values with spin–orbit coupling rest on a further run, with no atom moved and the spins started along c. All the others leave it out.", "The hull is built from a list of measured and predicted phases of these elements, in the same method. Most of those were relaxed by a learned potential and then loosely by DFT, which in a few left the potential's cell as it was.", "In our tests the cohesive energies of 22 transition metals missed by 0.4 eV per atom on average, and a compound carries its elements' errors in proportion.", "The states at the Fermi level are averaged over about 0.1 eV.", "Our list of phases has no other structure of this formula, so none was compared.", "r²SCAN puts the magnetic metals Cr, Fe and Co too low in energy beside many of their compounds, so one that has been made can seem unstable, most of all where that element is among its competing phases. In our tests, the formation energies of CoSb, Co₂P, Zr₂Co, HfCo₂, FeGe, FeSi and Cr₃Si lay about 0.1 to 0.2 eV per atom above measured ones, but those of Pt's alloys with Cr or Fe (CrPt₃, FePt, FePt₃ and Fe₃Pt) lay about as far below. r²SCAN puts grey tin, the reference for Sn, about 0.1 eV per atom too far below white tin, the metal (against the real difference in Mehl et al., arXiv:2010.07168). So a metal's formation energy can be about 0.1 eV too high for each Sn atom, as our fit to measured intermetallics also finds, with a wide scatter. That changes its energy above the hull only where elemental Sn is a competing phase.", "r²SCAN can give a metal moments that are too large, or that the real one lacks, and can choose the wrong order."], "caution": "Some of these results are doubtful; see the notes after them.", "structure": {"cell": {"a": 7.891, "c": 3.537}, "sites": [["Hf", "3f", 0.2393, 0, 0], ["Zr", "3g", 0.6069, 0, 0.5], ["Fe", "1b", 0, 0, 0.5], ["Sn", "2c", "1/3", "2/3", 0]], "relaxed_in": "r²SCAN", "before_relaxation": {"source": "a calculated one from the Open Quantum Materials Database", "space_group": "P-62m", "cell": {"a": 7.973, "c": 3.458}, "sites": [["Hf", "3f", 0.2373, 0, 0], ["Zr", "3g", 0.6098, 0, 0.5], ["Fe", "1b", 0, 0, 0.5], ["Sn", "2c", "1/3", "2/3", 0]]}}, "values": {"formation_energy_eV_per_atom": -0.382, "energy_above_hull_meV_per_atom": 25, "cohesive_energy_eV_per_atom": 5.64, "band_gap_eV": 0.0, "states_at_fermi_level_per_eV_per_atom": 0.76, "unenhanced_sommerfeld_coefficient_mJ_per_K2_per_mol_of_atoms": 1.78, "density_g_per_cm3": 9.6, "volume_Å3_per_atom": 21.2, "magnetic_order": "antiferromagnetic", "kind_of_order_is_decided_in_this_method": true, "net_moment_μB_per_formula_unit": 0.0, "formation_energy_with_spin_orbit_eV_per_atom": -0.386, "band_gap_with_spin_orbit_eV": 0.0, "states_at_fermi_level_with_spin_orbit_per_eV_per_atom": 0.76, "dimensions_of_bonding": 3, "is_polar": false, "nearest_neighbours_Å": {"Hf–Fe": 2.59, "Zr–Sn": 3.0}, "neighbours": {"Hf": "2 Fe at 2.59 Å (86° apart), 2 Sn at 3.07 Å, 6 Zr (4 at 3.23 and 2 at 3.40 Å) and 4 Hf (2 at 3.27 and 2 at 3.54 Å)", "Zr": "4 Sn at 3.00 Å, 1 Fe at 3.10 Å, 6 Hf (4 at 3.23 and 2 at 3.40 Å) and 2 Zr at 3.54 Å", "Fe": "6 Hf at 2.59 Å and 3 Zr at 3.10 Å", "Sn": "6 Zr at 3.00 Å, 3 Hf at 3.07 Å and 2 Sn at 3.54 Å"}, "shortest_distances_of_other_pairs_Å": {"Fe–Fe": 3.54}, "lowest_mixture_of_other_formulas": [{"formula": "Zr5Sn3", "space_group": "P6_3/mcm", "share_of_atoms": 0.474, "formation_energy_eV_per_atom": -0.633, "structure_is_from": "the Materials Project"}, {"formula": "Hf", "share_of_atoms": 0.241}, {"formula": "HfFe2", "space_group": "Fd-3m", "share_of_atoms": 0.167, "formation_energy_eV_per_atom": -0.256, "structure_is_from": "the Materials Project"}, {"formula": "Hf5Zr5Sn6", "space_group": "Amm2", "share_of_atoms": 0.118, "formation_energy_eV_per_atom": -0.545, "structure_is_from": "Alexandria"}], "energy_above_that_mixture_meV_per_atom": 25}, "notes_on_the_results": {"notes": ["The formation energy is relative to hcp Hf, ω-Zr (lower in r²SCAN than its usual form), ferromagnetic bcc Fe and grey Sn.", "In its magnetic order, a distortion strains the crystal by up to 0.5% and shifts atoms by up to 0.09 Å, which is averaged out in the structure that is given."]}, "run_times": {"relaxation_and_ground_state": ["The learned potential PET-OMat, first guess at the structure, which DFT may not use (9 atoms): 8 s on 4 vCPUs (AMD EPYC).", "r²SCAN single point, 13 runs (9 atoms): from 15 s (275 k-points, light settings) to 80 s (672 k-points, spin-polarised) on 4 vCPUs (AMD EPYC), summing to 7.9 min.", "r²SCAN single point, 12 runs (spin-polarised): from 21 s (18 atoms, 150 k-points, light settings) to 3.3 min (36 atoms, 144 k-points, light settings) on 16 vCPUs (AMD EPYC), summing to 14 min.", "r²SCAN relaxation, 2 runs (spin-polarised): 23 s (9 atoms, 275 k-points, 7 steps) and 4.5 min (18 atoms, 336 k-points, 10 steps) on 16 vCPUs (AMD EPYC).", "r²SCAN single point with band energies (18 atoms, 336 k-points, bands at 128 k-points, spin-polarised): 2.2 min on 16 vCPUs (AMD EPYC).", "r²SCAN single point with density of states (18 atoms, 64 k-points, 512-point k-mesh for the density of states, spin-polarised): 52 s on 16 vCPUs (AMD EPYC).", "r²SCAN+SOC single point with density of states (18 atoms, 64 k-points, 512-point k-mesh for the density of states): 3.0 min on 16 vCPUs (AMD EPYC).", "Together these used 7.1 vCPU-hours."]}}